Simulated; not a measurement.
{"formula": "Tl6WCl12", "space_group": "R-3", "property": "relaxed structure and formation energy", "method": {"name": "r²SCAN+rVV10", "program": "our DFT code"}, "notes": ["The values with spin–orbit coupling rest on a further run, with no atom moved. All the others leave it out. In our tests on six compounds, our DFT code and VASP differed by 0.01 eV per atom on average in the coupling's effect on the formation energy.", "The hull is built from a list of measured and predicted phases of these elements, in the same method. Most of those were relaxed by a learned potential and then loosely by DFT, which in a few left the potential's cell as it was.", "Without a U, a chloride of W may be bound much too strongly: in our one test, r²SCAN+rVV10 made the formation energy of WCl₅ 25% more negative than its measured enthalpy (NIST-JANAF tables).", "In our tests the cohesive energies of 22 transition metals missed by 0.4 eV per atom on average, and a compound carries its elements' errors in proportion.", "Without spin–orbit coupling, which lowers free atoms of Tl, Pb, Bi and Po, the cohesive energy is too high.", "A label such as Cl1 counts that element's sites, in the structure's order.", "The formation energy is relative to hcp Tl, bcc W and Cl₂ molecules.", "Our list of phases has no other structure of this formula, so none was compared."], "caution": "Some of these results are doubtful; see the notes after them.", "structure": {"cell": {"a": 12.949, "c": 11.685}, "sites": [["Tl", "18f", 0.0453, 0.2713, 0.6134], ["W", "3a", 0, 0, 0], ["Cl", "18f", 0.0354, 0.198, 0.3704], ["Cl", "18f", 0.0658, 0.1679, 0.8873]], "relaxed_in": "r²SCAN+rVV10", "before_relaxation": {"source": "a calculated one from the Alexandria database", "space_group": "R-3", "cell": {"a": 13.462, "c": 13.108}, "sites": [["Tl", "18f", 0.0351, 0.256, 0.6133], ["W", "3a", 0, 0, 0], ["Cl", "18f", 0.0316, 0.2096, 0.3864], ["Cl", "18f", 0.055, 0.1607, 0.8986]]}}, "values": {"formation_energy_eV_per_atom": -1.108, "energy_above_hull_meV_per_atom": 75, "cohesive_energy_eV_per_atom": 3.12, "band_gap_eV": 0.55, "gap_is_direct": false, "least_direct_gap_eV": 0.61, "density_g_per_cm3": 5.39, "volume_Å3_per_atom": 29.77, "magnetic_order": "none", "formation_energy_with_spin_orbit_eV_per_atom": -1.054, "band_gap_with_spin_orbit_eV": 0.48, "least_direct_gap_with_spin_orbit_eV": 0.56, "dimensions_of_bonding": 3, "is_polar": false, "nearest_neighbours_Å": {"W–Cl": 2.31, "Tl–Cl": 2.9}, "neighbours": {"Tl": "5 Cl at 2.90 to 3.38 Å [2 more Cl at 3.50 to 3.53 Å]", "W": "6 Cl at 2.31 Å [WCl₆ octahedron]", "Cl1": "4 Tl at 2.90 to 3.17 Å", "Cl2": "1 W at 2.31 Å and 1 Tl at 3.38 Å (W–Cl–Tl 107°)"}, "lowest_mixture_of_other_formulas": [{"formula": "TlWCl6", "space_group": "C2/c", "share_of_atoms": 0.421, "formation_energy_eV_per_atom": -1.183, "structure_is_from": "OQMD"}, {"formula": "TlCl", "space_group": "Pm-3m", "share_of_atoms": 0.316, "formation_energy_eV_per_atom": -1.214, "structure_is_from": "the Materials Project"}, {"formula": "Tl2Cl3", "space_group": "Pnma", "share_of_atoms": 0.263, "formation_energy_eV_per_atom": -1.147, "structure_is_from": "the Materials Project"}], "energy_above_that_mixture_meV_per_atom": 75}, "notes_on_the_results": {"notes": ["DFT reaches this structure both by itself and after a learned potential has taken the relaxation's first steps. No distortion of lower symmetry was looked for, except any that an order of spins or orbitals brings, so the crystal may be unstable against one.", "With a gap as narrow as this crystal's, r²SCAN+rVV10 can put the wrong valley lowest, as it does in Ge.", "Through its 5 Cl, Tl shares edges with 3 Tl, and corners with 6 Tl (Tl–Cl–Tl 92 to 150°) and 1 W. Through its 6 Cl, W shares corners with 6 Tl.", "No moments survive from a start with parallel spins.", "The band gap is indirect, from the zone-boundary point k = (0, 1, 0.5) to Γ. The least direct gap lies at the zone-boundary point k = (0, 1, 0.5). Here k is in the reciprocal axes of the conventional cell.", "Spin–orbit coupling changes the gap by at most a third, and on average narrows the direct gaps by under a third of the least one, so the bands are taken not to be inverted by it.", "At its size, the gap in r²SCAN+rVV10 is typically 20 to 40% too narrow, by our tests, and can be under half the real one."], "on_the_method": {"known_error": "On compounds with a large volume per atom in our tests, it missed measured formation enthalpies by 0.06 eV per atom and volumes by 1.7% on average. Its competing phases and elements may have used any of our builds. Put on one zero, their energies agreed within 0.13 meV per atom in nine of ten, but about one magnetic run in fifty ended in another state."}}, "run_times": {"relaxation_and_ground_state": ["The learned potential PET-MAD, first guess at the structure, which DFT may not use (19 atoms): 15 s on 4 vCPUs (Intel Xeon).", "Our DFT code, r²SCAN+rVV10 single point, 4 runs (19 atoms): from 8 s to 24 s (both of those: 3×3×3 k-mesh, spin-polarised) on 16 vCPUs, summing to 59 s.", "Our DFT code, r²SCAN+rVV10 single point (19 atoms, 3×3×3 k-mesh): 14 s on 4 vCPUs (Intel Xeon).", "Our DFT code, r²SCAN+rVV10 relaxation, 4 runs (19 atoms): from 12 s (3×3×3 k-mesh, 7 steps) to 22 s (54 k-points, 9 steps) on 16 vCPUs (Intel Xeon), summing to 61 s.", "Our DFT code, r²SCAN+rVV10 single point with band energies, 2 runs (19 atoms, 54 k-points): 7 s (bands at 6 k-points) and 20 s (bands at 62 k-points) on 16 vCPUs (Intel Xeon).", "Our DFT code, r²SCAN+rVV10+SOC single point with band energies, 2 runs (19 atoms, 3×3×3 k-mesh): 13 s (bands at 7 k-points) and 16 s (with a search for the band edges over many further k-points) on 16 vCPUs (Intel Xeon).", "Together these used 49 vCPU-minutes."]}}